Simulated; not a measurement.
{"fragment": "HBr", "formula": "HBr", "covered_by": "Br*, 7 in the cell, or 6.3 a nm²", "face": "Mo(321)", "about": "Part of a network of reactions for the thermal atomic layer deposition of Mo on itself. The slab was cut from the crystal at rev-vdW-DF2's lattice (a = 3.149 Å), and is 8.2 Å thick, with its lowest 45% of atoms held. It has narrow (110) terraces, between close-packed steps. In rev-vdW-DF2's tests of this slab with Cl, CO and an adatom, a finer k-mesh than the energies' moved an energy of adsorption by up to 0.02 eV (0.9%), a wider cell (where the site was the same) by 0.010 eV (0.5%), and more held layers by 0.007 eV (0.4%), where the percentages are of those energies' mean size.", "method": "Plane-wave PAW DFT in our DFT code. rev-vdW-DF2 made the structures and vibrations, from starts that learned potentials proposed, and r²SCAN+rVV10, optB88-vdW and RPBE are single points on those structures. optB88-vdW is close kin to rev-vdW-DF2, so their agreement shows little. RPBE has no dispersion, so it binds large fragments too weakly, to the slab and to each other. A star marks what is adsorbed. Energies are electronic, with no zero-point energy unless they say so. PET-MAD ran with D3 dispersion. The slab is Mo66, with its lowest 30 atoms held, in a cell of 1.11 nm² by 25 Å, with a dipole correction. Its k-mesh is 2×2 shifted for structures and 3×3 for energies, which are extrapolated from a Gaussian smearing of 0.2 eV. Each energy had a search for lower electronic states. rev-vdW-DF2's also tested for a magnet, and the other methods have spin only where it found one. In a bond or a structure the slab's atoms are marked (s) and the layer's (l), and z is from the slab's highest atom under the layer alone. Atoms count as bonded within 1.22 times the sum of their covalent radii plus 0.1 Å, and hollows of different stacking aren't told apart. Wavenumbers are with the slab held still, so by the reduced mass the stretch of a bond to one of its atoms is too low, by up to about half where that atom is much the lighter. The layer is held still too, so the stretch of a heavy atom's bond to one of its light atoms can be several times too low. The layer's copies are spectators, and whatever the equation names is added to them. Every structure has that same count, which stay whole on the slab but are arranged anew, and its energy is taken against the layer alone, as its own search arranged it, which needn't be the lowest way. What is added can squeeze the spectators into the rest of a small cell, which can cost more than on a wide face at this coverage. Only a metal atom that is added, bare or in a complex, may bond to spectators, and not if one of its ligands is their like. Any other bond to one counts as another species, and so as another step. Whether such a layer would form, or last at a process's temperature, isn't tested here.", "the_layer_alone_in_rev-vdW-DF2": {"copies_by_their_bonds": {"Br to 3 Mo": 4, "Br to 2 Mo": 3}}, "known_errors": ["Against 9 binding energies of H, O and small molecules on Ru, Rh and Ir, derived from measurements, the mean absolute error was 0.33 eV (29% of the mean size) in rev-vdW-DF2, 0.49 (43%) in r²SCAN+rVV10, 0.33 (29%) in optB88-vdW and 0.29 (25%) in RPBE. In rev-vdW-DF2, all of them were too strong. RPBE's error is mostly that of NH₃ and two alkanes, which it binds too weakly or not at all. In rev-vdW-DF2, 7 differences between them of over 0.2 eV (0.61 on average) were 25% off, and 100% had the right sign. So rev-vdW-DF2 missed our pass mark (0.2 eV and 25%, with differences under 50% off and 85% right in sign). Trends between faces are barely tested. No measured case had a halogen, a precursor or a large ligand, or was on Mo or a compound.", "That check is of clean faces. Among spectators only two values were checked, water's binding among O on Ru and CO's barrier to burning among O on Rh (with 0.44 of a layer, against the measured 0.5), and the mean absolute error was 0.18 eV (20% of the mean size) in rev-vdW-DF2, 0.33 (37%) in r²SCAN+rVV10, 0.18 (21%) in optB88-vdW and 0.27 (30%) in RPBE. These are too few for a pass.", "A lower arrangement may exist. A fragment that is no step's reactant has seldom had such a start.", "Of 161 random states and tops on covered faces, a search twice as long from another seed found one lower by over 0.1 eV for 29 (18%), by 1.12 eV at most, and only a higher one for 25. It found one for 1 of the 2 that had none.", "In 14 random cases with no spin in the narrower cells, VASP's r²SCAN+rVV10 gave the saddles' heights over their two ends within 0.008 eV of this program's on average (1.0% of their mean size), and 0.04 eV at worst."], "search": "The learned potential PET-MAD relaxed 68 starts, and then 32 changes to the lowest. Some were set aside, as it broke up (16 starts); it bonded to a spectator (2 starts). Another learned potential relaxed the lowest again. DFT relaxed 5 of the proposed structures.", "reaction": "HBr(g) → HBr*", "its_energy_eV": {"covered": {"rev-vdW-DF2": -0.21, "r²SCAN+rVV10": -0.25, "optB88-vdW": -0.25, "RPBE": 0.14, "range": "0.39 eV, 184% of their mean size (0.04 eV without RPBE)", "signs": "differ, but only by RPBE's"}, "clean": {"rev-vdW-DF2": -0.6, "r²SCAN+rVV10": -0.69, "optB88-vdW": -0.6, "RPBE": -0.11}}, "rise_from_the_clean_face_eV": {"rev-vdW-DF2": 0.39, "r²SCAN+rVV10": 0.44, "optB88-vdW": 0.35, "RPBE": 0.26, "range": "0.18 eV, 50% of their mean size (0.09 eV without RPBE)", "signs": "agree"}, "in_rev-vdW-DF2": {"bonded": "it lies clear of the slab", "bonded_on_the_clean_face": "Br to 2 Mo", "bonds_to_the_slab_Å": "none, and the nearest contact is 3.72 Å", "own_bonds_Å": {"Br1–H2": 1.44}, "bader_charge_e": -0.01, "bader_charges_e": {"Br1": -0.14, "H2": 0.12}, "work_function_eV": {"the_layer_alone": 4.72, "with_it": 4.85}, "wavenumbers_cm-1": "25 30 36 147 168 2430", "to_the_nearest_spectators_Å": ["Br1–Br(l) 3.79", "Br1–Br(l) 3.87", "Br1–Br(l) 3.96"], "structure_Å": "Br1 0.00 0.00 3.97; H2 -0.25 0.00 2.55; Br(l) 2.95 0.80 1.73; Br(l) -3.36 0.30 2.07; Br(l) 0.40 -3.48 2.13"}, "notes": ["HBr* is bound differently on the clean face (Br to 2 Mo), so the two faces' values are of unlike states."], "run_times": ["a search for a fragment's layers with the learned potential PET-MAD (80 atoms): 1,200 s on 16 vCPUs (AMD EPYC).", "anneals by molecular dynamics, and relaxations with a learned potential, and not DFT (73 atoms): 96 s on one shared H100.", "relaxations with a learned potential, and not DFT, 2 runs (73 to 75 atoms): 1 s each on one shared H100.", "rev-vdW-DF2 relaxation of a slab in our DFT code, 9 runs (73 to 75 atoms): 66 to 157 s each on 16 vCPUs (AMD EPYC, Intel Xeon).", "rev-vdW-DF2 single point on a slab in our DFT code, with a search for lower electronic states, 4 runs (73 to 75 atoms): 28 to 864 s each on 16 vCPUs (AMD EPYC, Intel Xeon).", "a search for a fragment's poses with the learned potential PET-MAD (68 atoms): 85 s on 16 vCPUs (AMD EPYC).", "a search for a fragment's poses among spectators with the learned potential PET-MAD (75 atoms): 232 s on 16 vCPUs (AMD EPYC).", "r²SCAN+rVV10 single point on a slab in our DFT code, with a search for lower electronic states, 2 runs (73 to 75 atoms): 178 to 263 s each on 16 vCPUs (AMD EPYC, Intel Xeon).", "optB88-vdW single point on a slab in our DFT code, with a search for lower electronic states, 2 runs (73 to 75 atoms): 44 to 58 s each on 16 vCPUs (AMD EPYC).", "RPBE single point on a slab in our DFT code, with a search for lower electronic states, 2 runs (73 to 75 atoms): 44 to 48 s each on 16 vCPUs (AMD EPYC).", "rev-vdW-DF2 force constants of an adsorbate by finite differences in our DFT code (75 atoms): 152 s on 16 vCPUs (AMD EPYC)."]}